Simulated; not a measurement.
{"formula": "Rb3LuV2O8", "space_group": "P-3m1", "property": "phonon spectrum", "method": {"name": "harmonic phonons by finite displacements in r²SCAN", "program": "Our DFT code for the forces and phonopy 4.13 for the interpolation, with our own scripts for the force constants and sums", "known_error": "In our tests of r²SCAN, 11 of 136 crystals with a measured structure had an imaginary mode, and in 7 crystals whose lowest mode was at 20i to 73i cm⁻¹, VASP's lay within 9 cm⁻¹ of it."}, "notes": ["The force constants are from frozen waves at 4 distinct wavevectors, on a superlattice that is at least 11 Å across.", "The LO–TO splitting is from Born charges and ε∞ found by perturbation theory in our DFT code with r²SCAN.", "The optical frequencies at Γ are without the shift of the longitudinal modes.", "The zone's boundary is listed only where a wave doubles the cell.", "The dispersion's lines are in the reciprocal axes of the conventional cell, and run from Γ up to the wave that doubles the primitive cell. A point with * is interpolated, which is least sure for the lowest branches, and can make a real mode imaginary. At ζ = 0 the longitudinal modes have their shift for that direction. A mode with * that lies below the lowest calculated one may be the interpolation's own error.", "A negative frequency is an imaginary one.", "The remaining notes are on the crystal's structure and ground state.", "In a chromate or an alkali metal's vanadate, the gap in r²SCAN can be too wide, as four were by 15 to 23% in our tests."], "caution": "Some of these results are doubtful; see the notes after them.", "structure": {"cell": {"a": 5.946, "c": 7.829}, "sites": [["Rb", "1a", 0, 0, 0], ["Rb", "2d", "1/3", "2/3", 0.2988], ["Lu", "1b", 0, 0, 0.5], ["V", "2d", "1/3", "2/3", 0.7392], ["O", "2d", "1/3", "2/3", 0.9497], ["O", "6i", 0.1744, 0.8256, 0.6648]], "relaxed_in": "r²SCAN", "starting_structure": "a calculated one, made by putting other elements into a structure from the Materials Project or the Crystallography Open Database and relaxing it with the learned potential PET-OMat"}, "values": {"has_imaginary_modes": true, "most_imaginary_frequency_cm-1": -28, "most_imaginary_at": "A", "highest_frequency_cm-1": 989, "optical_frequencies_at_gamma_cm-1": [34, 34, 45, 45, 80, 81, 100, 100, 102, 115, 115, 125, 125, 143, 163, 163, 169, 169, 176, 198, 199, 312, 312, 343, 343, 365, 372, 383, 383, 387, 387, 757, 757, 763, 763, 829, 893, 934, 957], "highest_longitudinal_frequency_at_gamma_cm-1": 989, "frequencies_at_zone_boundary_cm-1": {"A": [-28, -28, 28, 28, 52, 52, 65, 84, 94, 97, 101, 101, 116, 116, 136, 136, 143, 149, 149, 175, 175, 176, 203, 224, 312, 312, 343, 343, 367, 372, 382, 382, 388, 388, 758, 758, 762, 762, 870, 892, 960, 989], "M": [-15, 30, 50, 71, 71, 76, 76, 84, 88, 93, 97, 108, 122, 128, 143, 144, 148, 166, 174, 177, 191, 194, 198, 221, 300, 321, 322, 328, 355, 371, 381, 381, 384, 417, 758, 765, 774, 845, 848, 922, 934, 939], "L": [28, 39, 47, 70, 74, 80, 84, 86, 90, 99, 107, 111, 115, 126, 134, 149, 157, 163, 170, 177, 188, 190, 194, 221, 301, 320, 321, 338, 350, 360, 374, 380, 388, 414, 758, 765, 779, 835, 848, 911, 944, 950]}, "dispersion_cm-1": {"(ζ, 0, 0)": {"ζ = 0": [0, 0, 0, 34, 40, 45, 45, 80, 81, 100, 100, 102, 115, 115, 125, 126, 143, 163, 163, 169, 177, 198, 199, 231, 312, 323, 343, 343, 365, 372, 383, 383, 387, 387, 757, 763, 763, 829, 887, 893, 934, 957], "ζ = 1/4*": [21, 30, 41, 52, 58, 75, 77, 79, 83, 92, 93, 108, 114, 123, 124, 137, 147, 166, 170, 177, 183, 188, 197, 226, 307, 322, 334, 337, 360, 370, 382, 384, 385, 402, 758, 764, 768, 835, 863, 914, 934, 949], "ζ = 1/2": [-15, 30, 50, 71, 71, 76, 76, 84, 88, 93, 97, 108, 122, 128, 143, 144, 148, 166, 174, 177, 191, 194, 198, 221, 300, 321, 322, 328, 355, 371, 381, 381, 384, 417, 758, 765, 774, 845, 848, 922, 934, 939]}, "(ζ, ζ, 0)": {"ζ = 0": [0, 0, 0, 34, 40, 45, 45, 80, 81, 100, 100, 102, 115, 115, 125, 126, 143, 163, 163, 169, 177, 198, 199, 231, 312, 323, 343, 343, 365, 372, 383, 383, 387, 387, 757, 763, 763, 829, 887, 893, 934, 957], "ζ = 1/3*": [-32, 32, 32, 72, 72, 72, 87, 87, 94, 100, 114, 114, 125, 125, 135, 158, 162, 162, 171, 178, 178, 182, 213, 213, 305, 320, 320, 332, 358, 358, 363, 394, 394, 413, 765, 765, 772, 847, 847, 920, 936, 936], "ζ = 1/2": [-15, 30, 50, 71, 71, 76, 76, 84, 88, 93, 97, 108, 122, 128, 143, 144, 148, 166, 174, 177, 191, 194, 198, 221, 300, 321, 322, 328, 355, 371, 381, 381, 384, 417, 758, 765, 774, 845, 848, 922, 934, 939]}, "(0, 0, ζ)": {"ζ = 0": [0, 0, 0, 34, 34, 45, 45, 81, 84, 100, 100, 113, 115, 115, 125, 125, 143, 163, 163, 169, 169, 177, 199, 238, 312, 312, 343, 343, 372, 373, 383, 383, 387, 387, 757, 757, 763, 763, 870, 893, 957, 989], "ζ = 1/4*": [-9, -9, 19, 19, 40, 52, 52, 85, 88, 100, 100, 107, 115, 115, 130, 130, 143, 156, 156, 173, 173, 176, 200, 232, 312, 312, 343, 343, 369, 373, 383, 383, 388, 388, 757, 757, 762, 762, 870, 892, 958, 989], "ζ = 1/2": [-28, -28, 28, 28, 52, 52, 65, 84, 94, 97, 101, 101, 116, 116, 136, 136, 143, 149, 149, 175, 175, 176, 203, 224, 312, 312, 343, 343, 367, 372, 382, 382, 388, 388, 758, 758, 762, 762, 870, 892, 960, 989]}}, "density_of_states": {"bin_width_cm-1": 50, "percent_of_modes": [7, 17, 14, 15, 4, 0, 10, 12, 2, 0, 0, 0, 0, 0, 0, 7, 3, 2, 5, 1], "percent_imaginary": 0.5}, "mean_frequency_cm-1": null, "zero_point_energy_meV_per_atom": null, "vibrational_entropy_J_per_K_mol_atoms": null, "isochoric_heat_capacity_J_per_K_mol_atoms": null}, "ground_state": {"method": "r²SCAN", "program": "our DFT code", "energy_above_hull_meV_per_atom": 0, "magnetic_order": "none"}, "notes_on_the_results": {"notes": ["There are imaginary modes at 2 of the 4 wavevectors that were calculated. The lowest calculated mode is 28i cm⁻¹ at A. It has 50% of its kinetic energy on O and 47% on Rb. So the crystal would distort at 0 K, unless zero-point motion prevents it. Heat can make such a structure stable, which harmonic phonons can't show.", "The sums over the modes don't count as values, since they need every mode to be real. With every imaginary mode, which is 0.5% of all, taken as a real one of the same size, the sums over the zone give a mean frequency of 314 cm⁻¹, a zero-point energy of 58.3 meV per atom, and at 298 K an entropy of 28.5 and a heat capacity of 19.9 J/(K·mol of atoms). The lowest gap in the spectrum runs from 238 to 300 cm⁻¹."]}, "run_times": {"this_property": ["Our DFT code, r²SCAN single point, 15 runs (14 atoms, 4×4×4 k-mesh): 15 to 49 s each on 4 vCPUs (Intel Xeon), summing to 8.0 min.", "Our DFT code, r²SCAN single point, 34 runs (28 atoms, 32 k-points): 10 to 37 s each on 16 vCPUs, summing to 13 min.", "Our DFT code, r²SCAN DFPT permittivity and Born charges with their ground state (14 atoms, 36 k-points, further k-points of its own for the field's response): 13 s on 16 vCPUs (Intel Xeon).", "phonopy, phonon spectrum and thermal properties from given force constants (14 atoms): 4 s on 4 vCPUs (AMD EPYC).", "phonopy, phonon density of states from given force constants (14 atoms): 4 s on 4 vCPUs (AMD EPYC).", "phonopy, phonon dispersion from given force constants (14 atoms): 2 s on 4 vCPUs (AMD EPYC).", "Together these used 4.1 vCPU-hours."]}}